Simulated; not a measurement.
{"formula": "LaTiSbO6", "space_group": "P312", "property": "second-order optical susceptibility", "method": {"name": "r²SCAN perturbation theory to third order, for the electrons at low frequency with the ions held", "program": "The DFT code, with our own scripts for the figures over directions", "known_error": "In our tests on 17 crystals with gaps over 1.5 eV in r²SCAN, a main entry was typically 15% from the one measured with infrared light and at worst 3 times it, in NaNO₂, and small entries were far rougher."}, "notes": ["The response has local fields but no excitons, and keeps r²SCAN's own gap, which is about 3.5 eV on its k-mesh, though a mesh can miss the band edges.", "d is half of χ⁽²⁾, in Voigt's notation with x along a and z along c. Symmetry, and Kleinman's at low frequency, gives the entries that aren't listed, and all change sign in the inverted crystal.", "A powder's d is Kurtz and Perry's root mean square over orientations, which ignores phase matching. The largest d is a size, without its sign.", "Miller's ratio is the powder's d over the cube of the mean linear susceptibility.", "A direction in square brackets is a lattice vector's.", "The values leave out spin–orbit coupling.", "The remaining notes are on the crystal's structure and ground state.", "In a wide-gap oxide of Ti, V, Nb, Ta, Mo or W, the gap in r²SCAN is typically 0 to 15% below the measured edge of absorption, by our tests."], "caution": "The crystal's structure or ground state is in some doubt; see the notes after the results.", "structure": {"cell": {"a": 5.225, "c": 5.187}, "sites": [["La", "1a", 0, 0, 0], ["Ti", "1d", "1/3", "2/3", 0.5], ["Sb", "1f", "2/3", "1/3", 0.5], ["O", "6l", 0.0019, 0.3754, 0.289]], "relaxed_in": "r²SCAN", "starting_structure": "a calculated one from the Materials Project"}, "values": {"powder_d_pm_per_V": 1.0, "largest_d_with_pump_and_harmonic_polarised_alike_pm_per_V": 1.44, "light_polarised_for_that_d": "along [1 −1 0]", "d_pm_per_V": {"d22": 1.45}, "refractive_indices_for_light_polarised": {"across c": 2.113, "along c": 1.949}, "miller_ratio_pm_per_V": 0.029}, "ground_state": {"method": "r²SCAN", "program": "dft", "energy_above_hull_meV_per_atom": 8, "magnetic_order": "none"}, "notes_on_the_results": {"notes": ["The remaining notes are on the crystal's structure and ground state.", "The crystal lies 8 meV per atom above another structure of this formula, one built by analogy with a form of LaTiTaO₆, in space group Pna2_1."]}, "run_times": {"this_property": ["r²SCAN DFPT Raman tensors and χ⁽²⁾ with their ground state (9 atoms, 3×3×3 k-mesh, 5×5×5 k-mesh for the density and further k-points of its own for the field's response): 36 s on 16 vCPUs (AMD EPYC)."]}}